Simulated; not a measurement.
{"formula": "Sr2PtIrO6", "space_group": "C2/m", "property": "core-level binding energy in X-ray photoemission", "of": {"line": "Sr 3d5/2"}, "method": {"name": "HSE06 without the valence electrons' spin–orbit coupling, with a core electron taken out of one atom in a supercell of 60 atoms, and the valence electrons relaxed (ΔSCF)", "program": "dft", "known_error": "In our tests without moments, this calculation in HSE06 put 15 measured lines of elements past Ti too low by 0.4 to 2.8 eV, so only differences between one element's crystals should be set against measurements."}, "notes": ["The spins were started in the crystal's antiferromagnetic order.", "Counted from the valence band's top, an energy tells as much of that top as of the atom's charge, and a spectrum that is counted from the Fermi level would lie higher.", "The energies are the calculation's own, with no measured line to set their scale. In the supercell, the DFT code's search for a lower state of the electrons was off. Satellites, vibrations and surfaces are left out.", "The remaining notes are on the crystal's structure and ground state.", "The ground state's two gaps alone don't show whether spin–orbit coupling has inverted the bands.", "With spin–orbit coupling a gap in r²SCAN is usually too narrow, unless the bands are inverted, so it needn't be nearer the real one than the gap without.", "The magnetic orders were compared without spin–orbit coupling, which is strong on Ir, and can change which is lowest.", "r²SCAN can choose the wrong magnetic order, or give one to a crystal that really has none."], "caution": "The crystal's structure or ground state is in some doubt; see the notes after the results.", "values": {"binding_energy_from_the_valence_band_top_eV": 130.29, "counted_from": "the valence band's top"}, "structure": {"cell": {"a": 10.709, "b": 5.384, "c": 4.956, "beta": 108.01}, "sites": [["Sr", "4i", 0.2282, 0, 0.713], ["Pt", "2a", 0, 0, 0], ["Ir", "2d", 0, 0.5, 0.5], ["O", "4i", 0.3302, 0, 0.2305], ["O", "8j", 0.0747, 0.2473, 0.3046]], "relaxed_in": "r²SCAN", "starting_structure": "a calculated one from the Alexandria database"}, "ground_state": {"method": "r²SCAN", "program": "dft", "energy_above_hull_meV_per_atom": 35, "magnetic_order": "antiferromagnetic"}, "notes_on_the_results": {"notes": ["The same calculation in plain r²SCAN gives 132.24 eV. Part of that difference is the core's own, and alike in all of the element's crystals.", "The hole leaves the supercell charged. The DFT code adds 0.08 eV for its periodic images, with the electrons' permittivity of 9.7 to 47.1 that it gives in PBEsol+U.", "The energies include +0.10 eV, by which a finer search of the k-points moves their zero in the ground state's own functional.", "The remaining notes are on the crystal's structure and ground state.", "Without a U, the gap in r²SCAN of a compound with moments on an open d shell can be several times too narrow."]}, "run_times": {"this_property": ["HSE06 single point (20 atoms, 36 k-points, spin-polarised): 66 s on 16 vCPUs (AMD EPYC).", "PBEsol+U DFPT permittivity and Born charges with their ground state (20 atoms, 120 k-points, 676-point k-mesh for the density and further k-points of its own for the field's response, spin-polarised): 8.1 min on 32 vCPUs (Intel Xeon).", "pydefect, image-charge correction: 2 s on 4 vCPUs (AMD EPYC).", "HSE06 ΔSCF core-level binding energy from a ground state and a core-hole run (60 atoms, 12 k-points, spin-polarised): 29 min on 32 vCPUs (Intel Xeon).", "r²SCAN single point (20 atoms, 36 k-points, spin-polarised): 19 s on 4 vCPUs (AMD EPYC).", "r²SCAN ΔSCF core-level binding energy from a ground state and a core-hole run (60 atoms, 12 k-points, spin-polarised): 96 s on 16 vCPUs (AMD EPYC).", "Together these used 21 vCPU-hours."]}}